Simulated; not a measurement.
{"formula": "KScSn2Br8", "space_group": "P2/m", "property": "spin–orbit splittings at the band edges", "method": {"name": "r²SCAN with spin–orbit coupling", "program": "dft", "known_error": "In our tests on 11 semiconductors with no atom heavier than tellurium, r²SCAN's split-off energies were typically 5% under the measured ones (in Carrier and Wei, arXiv:cond-mat/0403409), while its gaps are usually too narrow, and its spin splittings have had only one test against measurement (Sakano et al., arXiv:1205.3005)."}, "notes": ["The bands, and so the gap, were made self-consistent with spin–orbit coupling, with no atom moved.", "The crystal has an inversion, which with time reversal keeps every level twofold, so no band's spins are split.", "Coordinates of k are in the reciprocal axes of the conventional cell.", "The remaining notes are on the crystal's structure and ground state.", "The gap of a halide in r²SCAN+rVV10 is typically 25 to 35% too narrow, by our tests."], "structure": {"cell": {"a": 6.582, "b": 8.723, "c": 6.998, "beta": 91.5}, "sites": [["K", "1a", 0, 0, 0], ["Sc", "1b", 0, 0.5, 0], ["Sn", "2l", 0.5, 0.2546, 0.5], ["Br", "2m", 0.2635, 0, 0.628], ["Br", "2n", 0.2145, 0.5, 0.6818], ["Br", "4o", 0.2467, 0.2859, 0.144]], "relaxed_in": "r²SCAN+rVV10", "starting_structure": "a calculated one from the Alexandria database"}, "values": {"r²SCAN_gap_without_the_coupling_eV": 2.28, "r²SCAN_gap_with_the_coupling_eV": 2.26, "valence_top_at": "zone-boundary point k = (0.5, 0, 0)", "conduction_bottom_at": "zone-boundary point k = (0.5, 0.5, −0.5)", "valence_spin_splitting_meV": 0, "valence_spin_splitting_coefficient_α_eV_Å": 0, "conduction_spin_splitting_meV": 0, "conduction_spin_splitting_coefficient_α_eV_Å": 0}, "ground_state": {"method": "r²SCAN+rVV10", "program": "dft", "energy_above_hull_meV_per_atom": 71, "magnetic_order": "none"}, "notes_on_the_results": {"notes": ["Without the coupling, neither edge is a threefold level that lies clear of the other bands, so no split-off energy is given."]}, "run_times": {"this_property": ["r²SCAN single point, 2 runs (12 atoms): 8 s (24 k-points) and 29 s (96 k-points) on 4 vCPUs (Intel Xeon).", "r²SCAN single point with band energies (12 atoms, 24 k-points, bands at 69 k-points): 11 s on 16 vCPUs (Intel Xeon).", "r²SCAN single point with band energies (12 atoms, 24 k-points, bands at 37 k-points): 31 s on 4 vCPUs (Intel Xeon).", "r²SCAN+SOC single point with band energies (12 atoms, 24 k-points, with a search for the band edges over many further k-points): 8 s on 16 vCPUs (Intel Xeon).", "Together these used 9.6 vCPU-minutes."]}}